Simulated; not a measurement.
{"series": "Core levels after adsorption of compounds of Zr on bare Mo(110)", "what_changes": "the ligands", "about": "These values are gathered from the members' own records, and the series may have further members that aren't given here. A pair of members is compared in the methods that have both. The methods disagree on it if two put it in opposite orders, each by more than any stated margin, and it's otherwise too close to tell if one is within that margin. Signs are counted likewise. A percentage is null where the mean size is within the margin. Agreement between methods doesn't show that they're right.", "quantities": [{"quantity": "Zr 3d5/2 binding energy from the Fermi level, in eV", "methods_and_checks": ["Plane-wave PAW DFT in VASP 6.6.1, as the difference of total energies with and without a core hole, corrected on a surface for the hole's periodic images. Each functional takes the same structure, which r²SCAN+rVV10 in our DFT code relaxed, mostly from a learned potential's proposal. Each element's binding energies are tied to one measured line, so the functionals' agreement on their size shows little, and it's their changes between members that test them. The runs have a frozen core, and on our test molecules r²SCAN's 2p shifts of Al, Si, P and S were on average 6 to 7% larger than all-electron PySCF's, by up to 0.6 eV, and some metals' were off by as large a share or more. A small shift whose initial- and final-state parts nearly cancel can be off by a larger one. A member with unlike atoms of an element gives the sort that its note names. Unless the quantity names an element, that atom can be of another element from one member to the next, as the one that binds comes first. Outside metals each face has its own zero, its vacuum level, so a change of binding energy between faces includes that of their potentials, and spectra wouldn't show it as it stands. Members can differ in their site and coverage, and their own records have the known errors."], "members": [{"member": "Zr(NMe2)4", "note": "3d5/2 of Zr in Zr(NMe2)4, bonded to 4 N; its sort is unchecked against measurements", "r²SCAN": 179.81, "RPBE": 179.72, "PBEsol": 179.64}, {"member": "ZrCp(NMe2)3", "note": "3d5/2 of Zr in ZrCp(NMe2)3, bonded to 3 N and 5 C; its sort is unchecked against measurements", "r²SCAN": 180.33, "RPBE": 180.22, "PBEsol": 180.15}, {"member": "Zr(NEtMe)4", "note": "3d5/2 of Zr in Zr(NEtMe)4, bonded to 4 N; its sort is unchecked against measurements", "r²SCAN": 180.03, "RPBE": 179.93, "PBEsol": 179.85}], "agreement": {"margin": 0.1, "all methods": {"on_each_member's_sign": {"agree": 3, "disagree": 0}, "on_each_pair's_order": {"agree": 3, "disagree": 0}}, "RPBE against r²SCAN": {"on_each_member's_sign": {"agree": 3, "disagree": 0}, "on_each_pair's_order": {"agree": 3, "disagree": 0}, "mean_difference": -0.1, "mean_absolute_difference_as_percent_of_the_mean_size": 0.1, "mean_absolute_difference_in_changes_between_members_as_percent_of_their_mean_size": 3.8}, "PBEsol against r²SCAN": {"on_each_member's_sign": {"agree": 3, "disagree": 0}, "on_each_pair's_order": {"agree": 3, "disagree": 0}, "mean_difference": -0.177, "mean_absolute_difference_as_percent_of_the_mean_size": 0.1, "mean_absolute_difference_in_changes_between_members_as_percent_of_their_mean_size": 1.9}}}, {"quantity": "shift of the named atom's line from the free molecule's, in eV", "methods_and_checks": ["Plane-wave PAW DFT in VASP 6.6.1, as the difference of total energies with and without a core hole, corrected on a surface for the hole's periodic images. Each functional takes the same structure, which r²SCAN+rVV10 in our DFT code relaxed, mostly from a learned potential's proposal. Each element's binding energies are tied to one measured line, so the functionals' agreement on their size shows little, and it's their changes between members that test them. The runs have a frozen core, and on our test molecules r²SCAN's 2p shifts of Al, Si, P and S were on average 6 to 7% larger than all-electron PySCF's, by up to 0.6 eV, and some metals' were off by as large a share or more. A small shift whose initial- and final-state parts nearly cancel can be off by a larger one. A member with unlike atoms of an element gives the sort that its note names. Unless the quantity names an element, that atom can be of another element from one member to the next, as the one that binds comes first. Outside metals each face has its own zero, its vacuum level, so a change of binding energy between faces includes that of their potentials, and spectra wouldn't show it as it stands. Members can differ in their site and coverage, and their own records have the known errors."], "members": [{"member": "Zr(NMe2)4", "note": "3d5/2 of Zr in Zr(NMe2)4, bonded to 4 N; counted from free Zr(NMe2)4's Zr bonded to 4 N; its sort is unchecked against measurements", "r²SCAN": -0.77, "RPBE": -0.86, "PBEsol": -0.55}, {"member": "ZrCp(NMe2)3", "note": "3d5/2 of Zr in ZrCp(NMe2)3, bonded to 3 N and 5 C; counted from free ZrCp(NMe2)3's Zr bonded to 3 N and 5 C; its sort is unchecked against measurements", "r²SCAN": -0.5, "RPBE": -0.59, "PBEsol": -0.3}, {"member": "Zr(NEtMe)4", "note": "3d5/2 of Zr in Zr(NEtMe)4, bonded to 4 N; counted from free Zr(NEtMe)4's Zr bonded to 4 N; its sort is unchecked against measurements", "r²SCAN": -0.49, "RPBE": -0.58, "PBEsol": -0.28}], "agreement": {"margin": 0.1, "all methods": {"on_each_member's_sign": {"agree": 3, "disagree": 0}, "on_each_pair's_order": {"agree": 2, "disagree": 0, "too_close_to_tell": 1}}, "RPBE against r²SCAN": {"on_each_member's_sign": {"agree": 3, "disagree": 0}, "on_each_pair's_order": {"agree": 2, "disagree": 0, "too_close_to_tell": 1}, "mean_difference": -0.09, "mean_absolute_difference_as_percent_of_the_mean_size": 15.3, "mean_absolute_difference_in_changes_between_members_as_percent_of_their_mean_size": 0.0}, "PBEsol against r²SCAN": {"on_each_member's_sign": {"agree": 3, "disagree": 0}, "on_each_pair's_order": {"agree": 2, "disagree": 0, "too_close_to_tell": 1}, "mean_difference": 0.21, "mean_absolute_difference_as_percent_of_the_mean_size": 35.8, "mean_absolute_difference_in_changes_between_members_as_percent_of_their_mean_size": 7.1}}}, {"quantity": "N 1s binding energy from the Fermi level, in eV", "methods_and_checks": ["Plane-wave PAW DFT in VASP 6.6.1, as the difference of total energies with and without a core hole, corrected on a surface for the hole's periodic images. Each functional takes the same structure, which r²SCAN+rVV10 in our DFT code relaxed, mostly from a learned potential's proposal. Each element's binding energies are tied to one measured line, so the functionals' agreement on their size shows little, and it's their changes between members that test them. The runs have a frozen core, and on our test molecules r²SCAN's 2p shifts of Al, Si, P and S were on average 6 to 7% larger than all-electron PySCF's, by up to 0.6 eV, and some metals' were off by as large a share or more. A small shift whose initial- and final-state parts nearly cancel can be off by a larger one. A member with unlike atoms of an element gives the sort that its note names. Unless the quantity names an element, that atom can be of another element from one member to the next, as the one that binds comes first. Outside metals each face has its own zero, its vacuum level, so a change of binding energy between faces includes that of their potentials, and spectra wouldn't show it as it stands. Members can differ in their site and coverage, and their own records have the known errors."], "members": [{"member": "Zr(NMe2)4", "note": "1s of N in Zr(NMe2)4, bonded to 2 C and Zr, and to Mo of the surface; its sort is unchecked against measurements", "r²SCAN": 398.65, "RPBE": 398.65, "PBEsol": 398.78}, {"member": "ZrCp(NMe2)3", "note": "1s of N in ZrCp(NMe2)3, bonded to 2 C and Zr, and to Mo of the surface; its sort is unchecked against measurements", "r²SCAN": 398.82, "RPBE": 398.82, "PBEsol": 398.95}, {"member": "Zr(NEtMe)4", "note": "1s of N in Zr(NEtMe)4, bonded to 2 C and Zr, and to Mo of the surface; its sort is unchecked against measurements", "r²SCAN": 398.55, "RPBE": 398.57, "PBEsol": 398.71}], "agreement": {"margin": 0.1, "all methods": {"on_each_member's_sign": {"agree": 3, "disagree": 0}, "on_each_pair's_order": {"agree": 2, "disagree": 0, "too_close_to_tell": 1}}, "RPBE against r²SCAN": {"on_each_member's_sign": {"agree": 3, "disagree": 0}, "on_each_pair's_order": {"agree": 2, "disagree": 0, "too_close_to_tell": 1}, "mean_difference": 0.00667, "mean_absolute_difference_as_percent_of_the_mean_size": 0.0, "mean_absolute_difference_in_changes_between_members_as_percent_of_their_mean_size": 7.4}, "PBEsol against r²SCAN": {"on_each_member's_sign": {"agree": 3, "disagree": 0}, "on_each_pair's_order": {"agree": 2, "disagree": 0, "too_close_to_tell": 1}, "mean_difference": 0.14, "mean_absolute_difference_as_percent_of_the_mean_size": 0.0, "mean_absolute_difference_in_changes_between_members_as_percent_of_their_mean_size": 11.1}}}, {"quantity": "C 1s binding energy from the Fermi level, in eV", "methods_and_checks": ["Plane-wave PAW DFT in VASP 6.6.1, as the difference of total energies with and without a core hole, corrected on a surface for the hole's periodic images. Each functional takes the same structure, which r²SCAN+rVV10 in our DFT code relaxed, mostly from a learned potential's proposal. Each element's binding energies are tied to one measured line, so the functionals' agreement on their size shows little, and it's their changes between members that test them. The runs have a frozen core, and on our test molecules r²SCAN's 2p shifts of Al, Si, P and S were on average 6 to 7% larger than all-electron PySCF's, by up to 0.6 eV, and some metals' were off by as large a share or more. A small shift whose initial- and final-state parts nearly cancel can be off by a larger one. A member with unlike atoms of an element gives the sort that its note names. Unless the quantity names an element, that atom can be of another element from one member to the next, as the one that binds comes first. Outside metals each face has its own zero, its vacuum level, so a change of binding energy between faces includes that of their potentials, and spectra wouldn't show it as it stands. Members can differ in their site and coverage, and their own records have the known errors."], "members": [{"member": "Zr(NMe2)4", "note": "1s of C in Zr(NMe2)4, bonded to 3 H and N; its sort is unchecked against measurements", "r²SCAN": 285.65, "RPBE": 285.56, "PBEsol": 285.52}, {"member": "ZrCp(NMe2)3", "note": "1s of C in ZrCp(NMe2)3, bonded to 3 H and N; its sort is unchecked against measurements", "r²SCAN": 285.67, "RPBE": 285.58, "PBEsol": 285.54}, {"member": "Zr(NEtMe)4", "note": "1s of C in Zr(NEtMe)4, bonded to 2 H, N and C; its sort is unchecked against measurements", "r²SCAN": 285.62, "RPBE": 285.56, "PBEsol": 285.55}], "agreement": {"margin": 0.1, "all methods": {"on_each_member's_sign": {"agree": 3, "disagree": 0}, "on_each_pair's_order": {"agree": 0, "disagree": 0, "too_close_to_tell": 3}}, "RPBE against r²SCAN": {"on_each_member's_sign": {"agree": 3, "disagree": 0}, "on_each_pair's_order": {"agree": 0, "disagree": 0, "too_close_to_tell": 3}, "mean_difference": -0.08, "mean_absolute_difference_as_percent_of_the_mean_size": 0.0, "mean_absolute_difference_in_changes_between_members_as_percent_of_their_mean_size": null}, "PBEsol against r²SCAN": {"on_each_member's_sign": {"agree": 3, "disagree": 0}, "on_each_pair's_order": {"agree": 0, "disagree": 0, "too_close_to_tell": 3}, "mean_difference": -0.11, "mean_absolute_difference_as_percent_of_the_mean_size": 0.0, "mean_absolute_difference_in_changes_between_members_as_percent_of_their_mean_size": null}}}, {"quantity": "shift from the substrate's own line, of a surface atom that the species has changed, in eV", "methods_and_checks": ["Plane-wave PAW DFT in VASP 6.6.1, as the difference of total energies with and without a core hole, corrected on a surface for the hole's periodic images. Each functional takes the same structure, which r²SCAN+rVV10 in our DFT code relaxed, mostly from a learned potential's proposal. Each element's binding energies are tied to one measured line, so the functionals' agreement on their size shows little, and it's their changes between members that test them. The runs have a frozen core, and on our test molecules r²SCAN's 2p shifts of Al, Si, P and S were on average 6 to 7% larger than all-electron PySCF's, by up to 0.6 eV, and some metals' were off by as large a share or more. A small shift whose initial- and final-state parts nearly cancel can be off by a larger one. A member with unlike atoms of an element gives the sort that its note names. Unless the quantity names an element, that atom can be of another element from one member to the next, as the one that binds comes first. Outside metals each face has its own zero, its vacuum level, so a change of binding energy between faces includes that of their potentials, and spectra wouldn't show it as it stands. Members can differ in their site and coverage, and their own records have the known errors."], "members": [{"member": "Zr(NMe2)4", "note": "3d5/2 of surface Mo bonded to 10 Mo, and to N of the species; its sort is unchecked against measurements", "r²SCAN": -0.08, "RPBE": -0.09, "PBEsol": -0.09}, {"member": "ZrCp(NMe2)3", "note": "3d5/2 of surface Mo bonded to 10 Mo, and to N of the species; its sort is unchecked against measurements", "r²SCAN": -0.05, "RPBE": -0.06, "PBEsol": -0.06}, {"member": "Zr(NEtMe)4", "note": "3d5/2 of surface Mo bonded to 10 Mo, and to N of the species; its sort is unchecked against measurements", "r²SCAN": -0.12, "RPBE": -0.13, "PBEsol": -0.12}], "agreement": {"margin": 0.1, "all methods": {"on_each_member's_sign": {"agree": 1, "disagree": 0, "too_close_to_tell": 2}, "on_each_pair's_order": {"agree": 0, "disagree": 0, "too_close_to_tell": 3}}, "RPBE against r²SCAN": {"on_each_member's_sign": {"agree": 1, "disagree": 0, "too_close_to_tell": 2}, "on_each_pair's_order": {"agree": 0, "disagree": 0, "too_close_to_tell": 3}, "mean_difference": -0.01, "mean_absolute_difference_as_percent_of_the_mean_size": null, "mean_absolute_difference_in_changes_between_members_as_percent_of_their_mean_size": null}, "PBEsol against r²SCAN": {"on_each_member's_sign": {"agree": 1, "disagree": 0, "too_close_to_tell": 2}, "on_each_pair's_order": {"agree": 0, "disagree": 0, "too_close_to_tell": 3}, "mean_difference": -0.00667, "mean_absolute_difference_as_percent_of_the_mean_size": null, "mean_absolute_difference_in_changes_between_members_as_percent_of_their_mean_size": null}}}]}